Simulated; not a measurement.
{"formula": "Fe2NiAu", "space_group": "P4/mmm", "property": "relaxed structure and formation energy", "method": {"name": "r²SCAN", "program": "our DFT code", "known_error": "On magnetic metals in our tests, it missed measured formation enthalpies by 0.08 eV per atom and volumes by 2% on average. Its competing phases and elements may have used any of our builds. Put on one zero, their energies agreed within 0.13 meV per atom in nine of ten, but about one magnetic run in fifty ended in another state."}, "notes": ["A learned potential took the relaxation's first steps, and DFT finished it. No distortion of lower symmetry was looked for, except any that an order of spins or orbitals brings, so the crystal may be unstable against one.", "The values with spin–orbit coupling rest on a further run, with no atom moved and the spins started along c. All the others leave it out. In our tests on six compounds, our DFT code and VASP differed by 0.01 eV per atom on average in the coupling's effect on the formation energy.", "The hull is built from a list of measured and predicted phases of these elements, in the same method. Most of those were relaxed by a learned potential and then loosely by DFT, which in a few left the potential's cell as it was.", "In our tests the cohesive energies of 22 transition metals missed by 0.4 eV per atom on average, and a compound carries its elements' errors in proportion.", "The states at the Fermi level are averaged over about 0.1 eV.", "The formation energy is relative to ferromagnetic bcc Fe, ferromagnetic fcc Ni and fcc Au.", "Our list of phases has no other structure of this formula, so none was compared.", "r²SCAN puts the magnetic metals Cr, Fe and Co too low in energy beside many of their compounds, so one that has been made can seem unstable, most of all where that element is among its competing phases. In our tests, the formation energies of CoSb, Co₂P, Zr₂Co, HfCo₂, FeGe, FeSi and Cr₃Si lay about 0.1 to 0.2 eV per atom above measured ones, but those of Pt's alloys with Cr or Fe (CrPt₃, FePt, FePt₃ and Fe₃Pt) lay about as far below.", "r²SCAN can give a metal moments that are too large, or that the real one lacks, and can choose the wrong order."], "values": {"formation_energy_eV_per_atom": 0.002, "energy_above_hull_meV_per_atom": 61, "cohesive_energy_eV_per_atom": 4.35, "band_gap_eV": 0.0, "states_at_fermi_level_per_eV_per_atom": 0.43, "unenhanced_sommerfeld_coefficient_mJ_per_K2_per_mol_of_atoms": 1.01, "density_g_per_cm3": 11.7, "volume_Å3_per_atom": 13.04, "magnetic_order": "ferromagnetic", "kind_of_order_is_decided_in_this_method": true, "net_moment_μB_per_formula_unit": 6.79, "formation_energy_with_spin_orbit_eV_per_atom": -0.022, "band_gap_with_spin_orbit_eV": 0.0, "states_at_fermi_level_with_spin_orbit_per_eV_per_atom": 0.43, "dimensions_of_bonding": 3, "is_polar": false, "nearest_neighbours_Å": {"Fe–Fe": 2.6, "Ni–Au": 2.6}, "neighbours": {"Fe": "4 Fe at 2.60 Å, 4 Ni at 2.67 Å and 4 Au at 2.67 Å [cuboctahedron]", "Ni": "4 Au at 2.60 Å and 8 Fe at 2.67 Å [cuboctahedron]", "Au": "4 Ni at 2.60 Å and 8 Fe at 2.67 Å [cuboctahedron]"}, "shortest_distances_of_other_pairs_Å": {"Ni–Ni": 3.67, "Au–Au": 3.67}, "lowest_mixture_of_other_formulas": [{"formula": "FeNi", "space_group": "P4/mmm", "share_of_atoms": 0.429, "formation_energy_eV_per_atom": -0.105, "structure_is_from": "the Materials Project"}, {"formula": "Fe8Ni", "space_group": "I4/mmm", "share_of_atoms": 0.321, "formation_energy_eV_per_atom": -0.044, "structure_is_from": "Alexandria"}, {"formula": "Au", "share_of_atoms": 0.25}], "energy_above_that_mixture_meV_per_atom": 61}, "structure": {"cell": {"a": 3.67, "c": 3.871}, "sites": [["Fe", "2e", 0, 0.5, 0.5], ["Ni", "1a", 0, 0, 0], ["Au", "1c", 0.5, 0.5, 0]], "relaxed_in": "r²SCAN", "before_relaxation": {"source": "a calculated one from the Alexandria database", "space_group": "P4/mmm", "cell": {"a": 3.693, "c": 3.88}, "sites": [["Fe", "2e", 0, 0.5, 0.5], ["Ni", "1a", 0, 0, 0], ["Au", "1c", 0.5, 0.5, 0]]}}, "run_times": {"relaxation_and_ground_state": ["The learned potential PET-OMat, first guess at the structure, which DFT may not use (4 atoms): 8 s on 4 vCPUs (Intel Xeon).", "Our DFT code, r²SCAN single point, 17 runs: from 4 s (4 atoms, 588 k-points, spin-polarised, light settings) to 32 s (16 atoms, 196 k-points, spin-polarised, light settings) on 4 vCPUs (AMD EPYC), summing to 3.5 min.", "Our DFT code, r²SCAN relaxation (4 atoms, 686 k-points, spin-polarised, 5 steps): 15 s on 4 vCPUs (AMD EPYC).", "Our DFT code, r²SCAN relaxation, 5 runs (spin-polarised): from 11 s (4 atoms, 672 k-points, 4 steps) to 28 s (16 atoms, 180 k-points, 8 steps) on 16 vCPUs (AMD EPYC), summing to 81 s.", "Our DFT code, r²SCAN single point (4 atoms, 588 k-points, spin-polarised, light settings): 28 s on 4 vCPUs (AMD EPYC).", "Our DFT code, r²SCAN relaxation (4 atoms, 686 k-points, spin-polarised, 9 steps): 2.0 min on 16 vCPUs (AMD EPYC).", "Our DFT code, r²SCAN single point with band energies (4 atoms, 3,888 k-points, bands at 356 k-points, spin-polarised): 11 s on 16 vCPUs (AMD EPYC).", "Our DFT code, r²SCAN single point with density of states (4 atoms, 2,662 k-points, spin-polarised): 27 s on 4 vCPUs (AMD EPYC).", "Our DFT code, r²SCAN+SOC single point with density of states (4 atoms, 2,662 k-points): 25 s on 16 vCPUs (AMD EPYC).", "Together these used 82 vCPU-minutes."]}}